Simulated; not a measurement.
{"formula": "Cs2CaAg2(SCN)6·2H2O", "space_group": "P2_1/c", "property": "effective masses", "method": {"name": "r²SCAN+rVV10 without spin–orbit coupling or phonons, as the bare bands' conductivity masses, averaged over each edge's carriers at 300 K", "program": "The DFT code and BoltzTraP2 26.3.1", "known_error": "We have no test on bands as narrow as its holes', whose masses depend strongly on the functional, and whose real carriers often hop as small polarons, while in our tests the electrons' masses of 12 semiconductors were 8% off HSE06's."}, "notes": ["A carrier's mass is the harmonic mean over directions.", "The distance to the next band is the least at one k-point, among the states within 0.1 eV of the edge.", "A density-of-states mass gives the effective density of states at 300 K, and can lie under the conductivity mass where a band isn't parabolic.", "Coordinates of k are in the reciprocal axes of the conventional cell.", "The remaining notes are on the crystal's structure and ground state.", "r²SCAN+rVV10 puts Cu's and Ag's filled d levels too high, so such a compound's gap is typically 0.6 to 1.1 eV too narrow, and can close."], "structure": {"cell": {"a": 7.78, "b": 18.931, "c": 7.557, "beta": 94.67}, "sites": [["Cs", "4e", 0.2448, 0.1109, 0.4823], ["Ag", "4e", 0.2777, 0.7176, 0.9786], ["Ca", "2a", 0, 0, 0], ["C", "4e", 0.0017, 0.6778, 0.6393], ["C", "4e", 0.1884, 0.562, 0.12], ["C", "4e", 0.4706, 0.1523, 0.9625], ["O", "4e", 0.2941, 0.0153, 0.1059], ["N", "4e", 0.0359, 0.12, 0.9027], ["N", "4e", 0.0998, 0.5431, 0.2294], ["N", "4e", 0.4759, 0.1038, 0.8655], ["H", "4e", 0.3691, 0.5256, 0.6316], ["H", "4e", 0.3521, 0.0435, 0.0207], ["S", "4e", 0.0541, 0.7419, 0.2053], ["S", "4e", 0.3053, 0.5844, 0.9596], ["S", "4e", 0.4574, 0.2174, 0.1036]], "relaxed_in": "r²SCAN+rVV10", "starting_structure": "a measured one from the Crystallography Open Database"}, "values": {"electron_mass_mₑ": 1.4, "electron_masses_by_direction_mₑ": {"along b": 0.99, "at 10° from a": 1.3, "at 10° from the normal to the ab plane": 2.6}, "electron_density_of_states_mass_mₑ": 1.2, "effective_density_of_conduction_states_at_300_K_per_cm3": 3.4e+19, "conduction_bottom_at": "Γ", "distance_to_the_next_conduction_band_eV": 0.04, "hole_mass_mₑ": 3.7, "hole_masses_by_direction_mₑ": {"at 5° from c": 1.4, "at 5° from the normal to the bc plane": 14, "along b": 30}, "hole_density_of_states_mass_mₑ": 4.5, "effective_density_of_valence_states_at_300_K_per_cm3": 2.4e+20, "valence_top_at": "zone-boundary point k = (0.5, 0, 0)", "distance_to_the_next_valence_band_eV": 0.0}, "ground_state": {"method": "r²SCAN+rVV10", "program": "dft", "energy_above_hull_meV_per_atom": 158, "magnetic_order": "none"}, "run_times": {"this_property": ["r²SCAN+rVV10 single point with band energies, 6 runs (58 atoms, 8 k-points): from 25 s (bands at 24 k-points) to 2.6 min (bands at 320 k-points) on 16 vCPUs (AMD EPYC), summing to 9.5 min.", "BoltzTraP2, band interpolation and Boltzmann transport (58 atoms, 13 bands, 497 irreducible k-points): 10 s on 4 vCPUs (Intel Xeon).", "Together these used 2.5 vCPU-hours."]}}